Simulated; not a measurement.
{"reaction": "Zr(NMe2)4(NCMe) → Zr(NMe2)4 + MeCN", "what": "Loss of NCMe from (acetonitrile)tetrakis(dimethylamido)zirconium as a neutral molecule, in the gas", "ligands": {"NMe2": "dimethylamido", "NCMe": "acetonitrile"}, "about": "Each species is calculated as one uncharged molecule in vacuum, in its lowest form found, whatever its form in a real solid, liquid or vapour. Molecules are chosen to fill series, and some have never been made.", "series": ["Loss of NCMe from M(NMe2)4(NCMe) as a neutral molecule, in the gas", "Loss of L from Zr(NMe2)4L as a neutral molecule, in the gas", "Loss of NCMe from Zr(NCMe)Z4 as a neutral molecule, in the gas"], "method": {"program": "The DFT code, in Gaussian basis sets, with all electrons and scalar relativity (X2C).", "structures": "Shapes, conformers and spins were searched with the learned potential OrbMol-v2. The lowest few of each spin were then relaxed in PBE0-D3(BJ), which also gave the harmonic vibrations. That used x2c-TZVPPall on C and H, and the energies' basis on other atoms.", "energies": "Single points on those structures, each with a search for lower electronic states, in x2c-TZVPPall (quadruple zeta from K on) with added diffuse functions, and with no counterpoise correction. Open shells are unrestricted, and so is a singlet where that lowers it. Each species has the spin that is lowest in ωB97M-V, which is the main method. ωB97M(2) is a double hybrid.", "CCSD(T)": "On restricted Hartree–Fock orbitals, in x2c-TZVPPall, plus MP2's change on going to x2c-QZVPPall with added diffuse functions. Hf to Hg instead have cc-pwCVTZ-PP and cc-pwCVQZ-PP, with core potentials. The valence is correlated, with any shells just under it, and the rest is frozen. It isn't extrapolated to a complete basis.", "thermal_terms": "An ideal gas at 1 bar, of rigid rotors with PBE0-D3(BJ)'s unscaled harmonic vibrations. The entropy of modes under about 100 cm⁻¹ is damped by Grimme's formula. Only one conformer counts, so entropies and free energies of floppy molecules are rough. All the methods share these terms, and the spin–orbit shift.", "charges_and_bond_orders": "Intrinsic charges and spin populations come from the DFT code's own form of intrinsic atomic orbitals, and bond orders are Wiberg–Mayer indices in similar orbitals.", "spin_orbit_coupling": "Its shift is that of self-consistent two-component PBE0, in a triple-zeta basis with spin–orbit core potentials on heavy atoms. A light degenerate radical has its first-order lowering instead, and a free F, Cl or Br atom has its hydride's shift plus that lowering (an atom's from the DFT code's built-in PBE atom)."}, "check_against_measurements": "This reaction counts as unchecked, as the check had too few cases like it. On 25 measured binding enthalpies of neutral ligands (mostly CO on transition metals, and amines and ethers on group 13), ωB97M-V is off by a mean of 13 kJ/mol (12%), and misses the marks that were set beforehand.", "check_of_the_search": "Of 139 random reactions that were searched again, with 2.5 times the effort and other random starts, 0 of 263 species and 2 of 32 saddles came out over 4 kJ/mol lower. The largest fall in a barrier was 41 kJ/mol (13%). The reaction enthalpies moved by a mean of 0.1 kJ/mol (0.04%). That leaves out 1 whose repeat hadn't ended.", "products_less_reactants": {"enthalpy_at_298_K_kJ_per_mol": {"ωB97M-V": 29.0, "PBE0-D3(BJ)": 26.9, "r²SCAN-D4": 27.9, "ωB97M(2)": 28.8, "CCSD(T)": 29.0}, "agreement": "The 5 values agree on its sign. They span 2 kJ/mol, or 7% of ωB97M-V's.", "its_parts_kJ_per_mol": {"ωB97M-V electronic energy": 32.8, "spin–orbit shift": 0.0, "PBE0-D3(BJ) zero-point energy": -2.5, "heating to 298 K": -1.3}, "PBE0-D3(BJ)_entropy_at_298_K_J_per_mol_K": 142, "ωB97M-V_Gibbs_energy_at_1_bar_kJ_per_mol": {"298 K": -13, "500 K": -44, "700 K": -74}, "D3(BJ)_dispersion's_part_of_PBE0's_value_kJ_per_mol": 17.2}, "the_broken_bond_in_PBE0-D3(BJ)": {"ligand": "NCMe", "distances_Å": {"Zr–N": 2.524}, "bond_order": 0.22, "relaxed_force_constant_N_per_m": 38, "ligand's_intrinsic_charge_e": 0.1, "ligand's_Bader_charge_e": 0.01, "electronic_energy_to_part_the_unrelaxed_fragments_kJ_per_mol": 54, "their_relaxation_afterwards_kJ_per_mol": {"the rest": -24, "the ligand": 0}}, "ceilings_on_the_rate": {"method": "A rough ceiling, as no path was searched: the equilibrium constant, times the rate at which the two products would rejoin if every collision of hard spheres 5 Å across did so, and at most kT/h. A barrier to rejoining, a change of spin or the need to line up makes the real rate lower, perhaps by powers of ten. It's the forward rate alone, in the high-pressure limit, so a small molecule at a reactor's pressure can be far slower, and a surface far faster. The rates aren't checked against measurements, and an error of 10 kJ/mol changes one 8-fold at 300 °C. The methods share their entropies, whose error can be tenfold too, and isn't in the spread.", "200 °C": "In every method it's at the cap that kT/h sets, 10^13.0 per s, so the energies don't limit it.", "300 °C": "In every method it's at the cap that kT/h sets, 10^13.1 per s, so the energies don't limit it.", "400 °C": "In every method it's at the cap that kT/h sets, 10^13.1 per s, so the energies don't limit it."}, "species": [{"species": "Zr(NMe2)4(NCMe)", "name": "(acetonitrile)tetrakis(dimethylamido)zirconium", "formula": "C10H27N5Zr", "spin": "singlet", "starts_relaxed": {"by the learned potential": 64, "by DFT, until clearly higher": 4}, "in_PBE0-D3(BJ)": {"bonds_to_the_centre": [{"ligand": "NMe2", "count": 1, "distances_Å": {"Zr–N": 2.058}, "bond_order": 0.94, "relaxed_force_constant_N_per_m": 261, "ligand's_intrinsic_charge_e": -0.34}, {"ligand": "NMe2", "count": 3, "distances_Å": {"Zr–N": 2.077}, "bond_order": 0.89, "relaxed_force_constant_N_per_m": 245, "ligand's_intrinsic_charge_e": -0.38}, {"ligand": "NCMe", "count": 1, "distances_Å": {"Zr–N": 2.524}, "bond_order": 0.22, "relaxed_force_constant_N_per_m": 38, "ligand's_intrinsic_charge_e": 0.1}], "angles_degrees": {"N–Zr–N": [81, 82, 96, 100, 117, 120, 177]}, "centre's_charge_e": {"intrinsic": 1.38, "Bader": 2.43}, "dipole_moment_D": 6.9, "highest_filled_level_eV": -4.96, "orbital_gap_eV": 4.26, "zero_point_energy_kJ_per_mol": 972.7, "entropy_at_298_K_J_per_mol_K": 725, "strongest_harmonic_infrared_bands_[cm⁻¹,km/mol]": [[988, 590], [1280, 212], [2937, 370], [2945, 889], [2971, 418]], "atoms_Å": "Zr 0.000 0.000 0.000; C -0.763 1.381 2.662; N 0.300 0.901 1.826; C 1.595 1.105 2.410; H -0.672 2.458 2.870; H -1.735 1.219 2.188; H -0.786 0.868 3.638; H 2.384 0.739 1.747; H 1.704 0.576 3.371; H 1.798 2.170 2.607; C 2.824 -0.298 -1.185; N 1.622 -1.003 -0.823; C 1.721 -2.402 -1.131; H 3.700 -0.658 -0.622; H 2.718 0.772 -0.991; H 3.062 -0.414 -2.254; H 0.791 -2.926 -0.900; H 2.526 -2.899 -0.564; H 1.934 -2.571 -2.199; C -2.410 -1.932 -0.683; N -1.940 -0.598 -0.438; C -3.005 0.365 -0.553; H -1.592 -2.655 -0.644; H -2.879 -2.024 -1.676; H -3.165 -2.252 0.055; H -3.485 0.329 -1.544; H -2.625 1.380 -0.413; H -3.799 0.196 0.192; C -0.090 1.630 -2.526; N 0.079 1.750 -1.101; C 0.280 3.113 -0.705; H -0.243 0.585 -2.817; H 0.788 1.996 -3.081; H -0.961 2.199 -2.889; H -0.570 3.756 -0.988; H 0.406 3.180 0.376; H 1.173 3.555 -1.178; C -0.074 -3.802 3.374; C -0.076 -2.832 2.303; N -0.077 -2.059 1.458; H -0.924 -4.477 3.266; H 0.848 -4.383 3.347; H -0.145 -3.292 4.335"}}, {"species": "Zr(NMe2)4", "name": "tetrakis(dimethylamido)zirconium (TDMAZ)", "formula": "C8H24N4Zr", "spin": "singlet", "starts_relaxed": {"by the learned potential": 32, "by DFT, until clearly higher": 2}, "in_PBE0-D3(BJ)": {"bonds_to_the_centre": [{"ligand": "NMe2", "count": 4, "distances_Å": {"Zr–N": 2.047}, "bond_order": 0.94, "relaxed_force_constant_N_per_m": 269, "ligand's_intrinsic_charge_e": -0.34}], "angles_degrees": {"N–Zr–N": [108, 109, 110, 111]}, "centre's_charge_e": {"intrinsic": 1.39, "Bader": 2.39}, "dipole_moment_D": 0.2, "highest_filled_level_eV": -5.68, "orbital_gap_eV": 5.37, "zero_point_energy_kJ_per_mol": 851.0, "entropy_at_298_K_J_per_mol_K": 625, "strongest_harmonic_infrared_bands_[cm⁻¹,km/mol]": [[541, 218], [984, 569], [1287, 212], [2960, 1021], [2992, 412]], "atoms_Å": "Zr 0.000 0.000 0.000; C -2.975 0.766 -0.880; N -1.595 0.504 -1.180; C -1.305 0.581 -2.590; H -3.282 1.771 -1.206; H -3.647 0.049 -1.376; H -3.153 0.695 0.195; H -1.902 -0.133 -3.176; H -0.250 0.349 -2.787; H -1.496 1.584 -3.000; C 2.268 -2.052 -0.642; N 0.865 -1.734 -0.676; C 0.091 -2.760 -1.329; H 2.686 -2.181 -1.652; H 2.837 -1.256 -0.154; H 2.462 -2.985 -0.092; H -0.968 -2.485 -1.364; H 0.164 -3.724 -0.803; H 0.422 -2.931 -2.364; C 2.409 1.508 1.038; N 1.392 1.513 0.017; C 1.496 2.656 -0.850; H 2.286 0.649 1.708; H 2.371 2.412 1.664; H 3.422 1.449 0.613; H 0.708 2.642 -1.607; H 1.401 3.602 -0.295; H 2.463 2.687 -1.374; C -1.067 0.834 2.648; N -0.641 -0.333 1.916; C -0.687 -1.531 2.709; H -0.995 1.735 2.028; H -2.113 0.753 2.982; H -0.451 1.009 3.543; H -0.350 -2.388 2.124; H -0.043 -1.458 3.599; H -1.704 -1.745 3.067"}}, {"species": "MeCN", "name": "acetonitrile", "formula": "C2H3N", "smiles": "CC#N", "spin": "singlet"}], "run_times": ["search over shapes, conformers and spins, with the learned potential OrbMol-v2, 3 runs (6 to 43 atoms): 12 to 1,192 s each on 4 vCPUs (AMD EPYC).", "PBE0-D3(BJ) relaxations and vibrations, in the DFT code, 2 runs (37 to 43 atoms): 526 to 2,025 s each on 16 vCPUs (AMD EPYC).", "single points in four functionals, with PBE0's charges and bond orders, in the DFT code, 2 runs (37 to 43 atoms): 180 to 490 s each on 16 vCPUs (AMD EPYC).", "PBE0-D3(BJ) relaxations and vibrations, in the DFT code (6 atoms): 22 s on 4 vCPUs (AMD EPYC).", "single points in four functionals, with PBE0's charges and bond orders, in the DFT code (6 atoms): 14 s on 4 vCPUs (AMD EPYC).", "PBE0 single points without and with spin–orbit coupling, in the DFT code, 2 runs (37 to 43 atoms): 14 to 52 s each on 16 vCPUs (AMD EPYC).", "CCSD(T) in a triple-zeta basis, and MP2 in a quadruple-zeta one, in the DFT code, 2 runs (37 to 43 atoms): 71 to 196 s each on one H200.", "PBE0 single points without and with spin–orbit coupling, in the DFT code (6 atoms): 4 s on 4 vCPUs (AMD EPYC).", "CCSD(T) in a triple-zeta basis, and MP2 in a quadruple-zeta one, in the DFT code (6 atoms): 6 s on 4 vCPUs (AMD EPYC).", "PBE0-D3(BJ) single points of the two unrelaxed fragments, in the DFT code (37 atoms): 31 s on 16 vCPUs (AMD EPYC)."]}